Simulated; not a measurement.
{"formula": "NaBa2OsO6", "space_group": "Fm-3m", "property": "magnetic ground state among collinear orders", "method": {"name": "r²SCAN", "program": "dft", "known_error": "On oxides and halides that come out as metals without a U in our tests, it told rightly whether a magnet has a net moment or is an antiferromagnet in 25 of 44, and gave moments to 32 of 38 that have no magnetic order. Its competing phases and elements may have used one too. Put on one zero, their energies agreed within 0.13 meV per atom in nine of ten, but about one magnetic run in fifty ended in another state."}, "notes": ["The moments are spins alone, and a site's is that within a sphere whose radius is about 0.4 of its atom's shortest bond. That holds only a third to three quarters of a 4d or 5d ion's spin.", "The values with spin–orbit coupling rest on a further run, with no atom moved and the spins started along c. All the others leave it out.", "The polarisation is averaged over about 0.1 eV.", "Without a U, r²SCAN can turn an insulating oxide or halide with moments into a metal.", "The magnetic orders were compared without spin–orbit coupling, which is strong on Os, and can change which is lowest.", "r²SCAN can give a metal moments that are too large, or that the real one lacks, and can choose the wrong order."], "caution": "Some of these results are doubtful; see the notes after them.", "values": {"magnetic_order": "ferromagnetic", "kind_of_order_is_decided_in_this_method": true, "net_moment_μB_per_formula_unit": 1.0, "magnetisation_T": 0.082, "site_moments_μB": {"Os": 0.44, "O": 0.03}, "spin_polarisation_at_fermi_level_percent": 97, "whole_band_gap_of_the_insulating_spin_eV": 1.7, "with_spin_orbit": {"sizes_of_spin_moments_μB": {"Os": 0.41}, "net_spin_moment_μB_per_formula_unit": 0.93}, "without_it_on_the_same_k_points": {"sizes_of_spin_moments_μB": {"Os": 0.44}, "net_spin_moment_μB_per_formula_unit": 1.0}, "list_of_orders": [{"order": "parallel spins", "energy_meV_per_magnetic_atom": 0}, {"order": "spins opposed in 1/4 of the Os–Os pairs at 5.85 Å", "energy_meV_per_magnetic_atom": 2.7}, {"order": "spins opposed in half of the Os–Os pairs at 5.85 Å", "energy_meV_per_magnetic_atom": 12.6}, {"order": "spins opposed in 2/3 of the Os–Os pairs at 5.85 Å (0.3 μB on Os)", "energy_meV_per_magnetic_atom": 33}]}, "measured": ["The measured net moment is about 0.2 μB per formula unit, the net moment of a canted antiferromagnet, at a low temperature, by magnetisation measurements, on a single crystal (quoted by Garcia et al., arXiv:2210.05077, 2022).", "A measured moment includes the orbital part, which a calculation without spin–orbit coupling leaves out.", "Measured: net moment 0.02 μB/atom (in a saturating field, roughly, the net moment of a canted antiferromagnet, at a low temperature, by magnetisation measurements, on a single crystal).", "Measured: saturation moment per atom 0.02 μB (magnetization).", "Measured: saturation moment per atom 0.02 μB (double perovskite)."], "structure": {"cell": {"a": 8.278}, "sites": [["Na", "4a", 0, 0, 0], ["Ba", "8c", 0.25, 0.25, 0.25], ["Os", "4b", 0.5, 0.5, 0.5], ["O", "24e", 0.2728, 0, 0]], "relaxed_in": "r²SCAN", "starting_structure": "a measured one from the Crystallography Open Database"}, "ground_state": {"method": "r²SCAN", "program": "dft", "energy_above_hull_meV_per_atom": 0}, "notes_on_the_results": {"notes": ["By their coarse meshes of k-points, the list's energies can be several meV off.", "This is the lowest state found from nine collinear starts. The list's distances and energies, per Os, are from rougher runs with fewer k-points, on the structure relaxed from parallel spins. With the two compared states relaxed and with the full k-points, the best other state of short period lies 12.6 meV per Os higher. An order that turns over less often, as with two layers up and two down, lies closer to parallel spins, at +7.9 meV per Os with the full k-points, but isn't counted as the best other state. The list leaves out the state without moments, which lies at +51.", "The Os ions lie on a symmetry axis and, by a rough count from the net moment, may have their d level partly filled. Uniform strains that split it led to no clearly lower state, but no run started from a Jahn–Teller distortion that alternates from ion to ion. So r²SCAN could have missed a gap that needs such a distortion, or an order of the orbitals or charges.", "It is a half-metal, with its gap in the minority spin."]}}